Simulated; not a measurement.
{"formula": "TiNbSbO6", "space_group": "P-1", "property": "relaxed structure and formation energy", "method": {"name": "r²SCAN", "program": "dft", "known_error": "On oxides and halides in our tests, it missed measured formation enthalpies by 0.07 eV per atom and volumes by 1% on average. Its competing phases and elements may have used one too. Put on one zero, their energies agreed within 0.13 meV per atom in nine of ten, but about one magnetic run in fifty ended in another state."}, "notes": ["A learned potential took the relaxation's first steps, and DFT finished it. No distortion of lower symmetry was looked for, except any that an order of spins or orbitals brings, so the crystal may be unstable against one.", "The values with spin–orbit coupling rest on a further run, with no atom moved. All the others leave it out.", "The hull is built from a list of measured and predicted phases of these elements, in the same method. Most of those were relaxed by a learned potential and then loosely by DFT, which in a few left the potential's cell as it was.", "In our tests the cohesive energies of 22 transition metals missed by 0.4 eV per atom on average, and a compound carries its elements' errors in proportion.", "A label such as O1 counts that element's sites, in the structure's order.", "Our list of phases has no other structure of this formula, so none was compared.", "The relaxed crystal is itself among the listed phases, one from the Materials Project.", "The gap in r²SCAN is typically 20 to 30% too narrow, by our tests."], "values": {"formation_energy_eV_per_atom": -2.637, "energy_above_hull_meV_per_atom": 7, "cohesive_energy_eV_per_atom": 6.05, "band_gap_eV": 2.59, "gap_is_direct": true, "least_direct_gap_eV": 2.59, "density_g_per_cm3": 5.37, "volume_Å3_per_atom": 12.33, "magnetic_order": "none", "formation_energy_with_spin_orbit_eV_per_atom": -2.633, "band_gap_with_spin_orbit_eV": 2.59, "least_direct_gap_with_spin_orbit_eV": 2.59, "dimensions_of_bonding": 3, "is_polar": false, "nearest_neighbours_Å": {"Ti–O": 1.78, "Nb–O": 1.81, "Sb–O": 2.0}, "neighbours": {"Ti": "6 O at 1.78 to 2.21 Å [TiO₆ octahedron, uneven bonds, angles 79 to 101°]", "Nb": "6 O at 1.81 to 2.26 Å [NbO₆ octahedron, uneven bonds, angles 79 to 102°]", "Sb": "4 O at 2.00 to 2.23 Å [SbO₄, all to one side, with angles of 74 to 150°]", "O1": "1 Ti at 1.78 Å and 1 Nb at 2.03 Å (Ti–O–Nb 143°)", "O2": "1 Nb at 1.81 Å and 1 Ti at 2.02 Å (Nb–O–Ti 142°)", "O3": "1 Nb at 1.94 Å and 2 Ti at 1.98 and 2.21 Å", "O4": "1 Ti at 1.94 Å and 2 Nb at 1.98 and 2.26 Å", "O5": "1 Ti at 1.99 Å and 2 Sb at 2.00 and 2.20 Å", "O6": "2 Sb at 2.02 and 2.23 Å and 1 Nb at 2.03 Å"}, "shortest_distances_of_other_pairs_Å": {"Ti–Ti": 3.24, "Nb–Nb": 3.27, "Sb–Sb": 3.34, "Ti–Nb": 3.55, "Ti–Sb": 3.66, "Nb–Sb": 3.69}, "lowest_mixture_of_other_formulas": [{"formula": "NbSbO4", "space_group": "Pna2_1", "share_of_atoms": 0.667, "formation_energy_eV_per_atom": -2.302, "structure_is_from": "the Materials Project"}, {"formula": "TiO2", "space_group": "I4_1/amd", "share_of_atoms": 0.333, "formation_energy_eV_per_atom": -3.326, "structure_is_from": "the Materials Project"}], "energy_above_that_mixture_meV_per_atom": 7}, "structure": {"cell": {"a": 4.847, "b": 5.523, "c": 8.641, "alpha": 91.48, "beta": 106.28, "gamma": 90.81}, "sites": [["Ti", "2i", 0.0691, 0.3227, 0.152], ["Nb", "2i", 0.4107, 0.1816, 0.848], ["Sb", "2i", 0.3011, 0.7439, 0.5014], ["O", "2i", 0.0952, 0.9237, 0.7768], ["O", "2i", 0.1754, 0.4317, 0.7751], ["O", "2i", 0.2211, 0.6531, 0.0603], ["O", "2i", 0.3397, 0.1536, 0.0622], ["O", "2i", 0.3501, 0.4164, 0.3616], ["O", "2i", 0.4852, 0.0853, 0.6358]], "relaxed_in": "r²SCAN", "before_relaxation": {"source": "a calculated one from the Materials Project", "space_group": "P-1", "cell": {"a": 4.917, "b": 5.614, "c": 8.734, "alpha": 91.68, "beta": 106.32, "gamma": 90.65}, "sites": [["Ti", "2i", 0.0673, 0.32, 0.1518], ["Nb", "2i", 0.4128, 0.1838, 0.8494], ["Sb", "2i", 0.3054, 0.7439, 0.5012], ["O", "2i", 0.0942, 0.9245, 0.7794], ["O", "2i", 0.1784, 0.4344, 0.7776], ["O", "2i", 0.2195, 0.6546, 0.0601], ["O", "2i", 0.3397, 0.1556, 0.0631], ["O", "2i", 0.3451, 0.4158, 0.3624], ["O", "2i", 0.4803, 0.0851, 0.635]]}}, "notes_on_the_results": {"notes": ["Through its 6 O, Ti shares an edge with 1 Ti, and corners with 6 Nb and 2 Sb. Through its 6 O, Nb shares an edge with 1 Nb, and corners with 6 Ti and 2 Sb. Through its 4 O, Sb shares edges with 2 Sb, and corners with 2 Ti and 2 Nb.", "The formation energy is relative to ω-Ti (lower in r²SCAN than its usual form), bcc Nb, rhombohedral Sb and O₂ molecules.", "The TiO₂ in the mixture lies 14 meV per atom below its usual form, which is in space group P4_2/mnm (COD 9001681).", "No moments survive from a start with parallel spins.", "The band gap is direct, at the zone-boundary point k = (0, 0, 0.5). Here k is in the reciprocal axes of the conventional cell."]}, "run_times": {"relaxation_and_ground_state": ["The learned potential PET-MAD, first guess at the structure, which DFT may not use (18 atoms): 14 s on 4 vCPUs (AMD EPYC).", "r²SCAN single point, 3 runs (18 atoms): from 13 s (30 k-points) to 30 s (192 k-points) on 4 vCPUs, summing to 68 s.", "r²SCAN relaxation (18 atoms, 48 k-points, 7 steps): 32 s on 4 vCPUs (Intel Xeon 6975P-C).", "r²SCAN single point with band energies, 2 runs (18 atoms, 48 k-points): 13 s (bands at 22 k-points) and 56 s (bands at 146 k-points) on 4 vCPUs (Intel Xeon Platinum 8488C).", "r²SCAN+SOC single point with band energies (18 atoms, 30 k-points, bands at 13 k-points): 54 s on 4 vCPUs (Intel Xeon Platinum 8375C).", "Together these used 16 vCPU-minutes."]}}